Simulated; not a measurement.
{"formula": "Rb4Nd3ErO8", "space_group": "R-3m", "property": "relaxed structure and formation energy", "method": {"name": "r²SCAN", "program": "our DFT code", "known_error": "On compounds of trivalent lanthanides with 4f in the core in our tests, it missed measured volumes by 1.5% and five formation enthalpies by 0.1 eV per atom on average. Its competing phases and elements may have used any of our builds. Put on one zero, their energies agreed within 0.13 meV per atom in nine of ten, but about one magnetic run in fifty ended in another state."}, "notes": ["A learned potential took the relaxation's first steps, and DFT finished it. No distortion of lower symmetry was looked for, except any that an order of spins or orbitals brings, so the crystal may be unstable against one.", "The hull is built from a list of measured and predicted phases of these elements, in the same method. Most of those were relaxed by a learned potential and then loosely by DFT, which in a few left the potential's cell as it was.", "A label such as Rb1 counts that element's sites, in the structure's order.", "The formation energy is relative to bcc Rb, double hcp Nd, hcp Er (taken without spin, though weak 5d moments would lower that metal by about 20 meV per atom in r²SCAN with 4f frozen) and O₂ molecules.", "Our list of phases has no other structure of this formula, so none was compared.", "Nd and Er are calculated as trivalent, with their 4f electrons held in the core, so those moments and levels are left out. Their PAW files are pslibrary's, regenerated with an added f projector that was set by agreement with VASP.", "Holding 4f in the core leaves false steps in formation energy from one lanthanide to the next. In our tests against measurement, and relative to La₂O₃, the sesquioxides in plain r²SCAN are bound too weakly by 0.4 eV for each Pr, 0.25 for Nd and 0.1 for Sm, and too strongly by up to 0.1 for Tb to Er and 0.2 for Tm. Gd's and Lu's, with 4f in the valence, are 0.15 and 0.2 too weak on that scale. The steps are smaller in alloys. The energy above the hull mostly cancels these steps. A frozen 4f shell overstates the lanthanides' contraction. In our r²SCAN tests against measured cells, insulators' volumes were typically 2% too large with Pr or Nd and 1 to 2% too small with Dy to Tm, against 0.5% too large with Y, La or Lu.", "The gap in r²SCAN is usually too narrow, but the 4f levels that are left out, above all Pr's and Tb's, can really lie inside a wide gap, and make the real one narrower still."], "caution": "Some of these results are doubtful; see the notes after them.", "values": {"formation_energy_eV_per_atom": -2.833, "energy_above_hull_meV_per_atom": 11, "band_gap_eV": 3.82, "density_g_per_cm3": 6.06, "volume_Å3_per_atom": 18.31, "magnetic_order_without_4f_moments": "none", "dimensions_of_bonding": 3, "is_polar": false, "nearest_neighbours_Å": {"Er–O": 2.32, "Nd–O": 2.4, "Rb–O": 2.93}, "neighbours": {"Rb1": "6 O at 3.01 Å [RbO₆ octahedron, angles 77 to 103°]", "Rb2": "6 O at 2.93 Å", "Nd": "6 O (2 at 2.40 and 4 at 2.42 Å) [NdO₆ octahedron, angles 79 to 101°]", "Er": "6 O at 2.32 Å [ErO₆ octahedron, angles 83 to 97°]", "O1": "3 Nd at 2.40 Å and 3 Rb at 2.93 Å", "O2": "1 Er at 2.32 Å, 2 Nd at 2.42 Å and 3 Rb (2 at 2.93 and 1 at 3.01 Å)"}, "shortest_distances_of_other_pairs_Å": {"Rb–Rb": 3.59, "Nd–Nd": 3.59, "Nd–Er": 3.59, "Rb–Nd": 3.88, "Rb–Er": 3.88}, "lowest_mixture_of_other_formulas": [{"formula": "RbNdO2", "space_group": "R-3m", "share_of_atoms": 0.75, "formation_energy_eV_per_atom": -2.788, "structure_is_from": "the Materials Project"}, {"formula": "RbErO2", "space_group": "R-3m", "share_of_atoms": 0.25, "formation_energy_eV_per_atom": -3.013, "structure_is_from": "the Materials Project"}], "energy_above_that_mixture_meV_per_atom": 11}, "structure": {"cell": {"a": 7.189, "c": 19.635}, "sites": [["Rb", "3a", 0, 0, 0], ["Rb", "9e", 0.5, 0, 0], ["Nd", "9d", 0.5, 0, 0.5], ["Er", "3b", 0, 0, 0.5], ["O", "6c", 0, 0, 0.2278], ["O", "18h", 0.1606, 0.8394, 0.5597]], "relaxed_in": "r²SCAN", "before_relaxation": {"source": "a calculated one from the Alexandria database", "space_group": "R-3m", "cell": {"a": 7.245, "c": 19.796}, "sites": [["Rb", "3a", 0, 0, 0], ["Rb", "9e", 0.5, 0, 0], ["Nd", "9d", 0.5, 0, 0.5], ["Er", "3b", 0, 0, 0.5], ["O", "6c", 0, 0, 0.2271], ["O", "18h", 0.1611, 0.8389, 0.5594]]}}, "notes_on_the_results": {"notes": ["Through its 6 O, Nd shares edges with 4 Nd and 2 Er. Through its 6 O, Er shares edges with 6 Nd. That count leaves out Rb.", "No moments survive from a start with parallel spins.", "Whether the band gap is direct is left open, since the calculated cell is nearly 4 copies of a smaller one, whose bands it folds together."]}, "run_times": {"relaxation_and_ground_state": ["The learned potential PET-OMat, first guess at the structure, which DFT may not use (16 atoms): 7 s on 4 vCPUs (Intel Xeon).", "Our DFT code, r²SCAN single point, 2 runs (16 atoms): 9 s (162 k-points) and 10 s (50 k-points, spin-polarised) on 4 vCPUs (AMD EPYC).", "Our DFT code, r²SCAN relaxation (16 atoms, 50 k-points, 6 steps): 10 s on 4 vCPUs (AMD EPYC).", "Our DFT code, r²SCAN single point with band energies, 2 runs (16 atoms, 50 k-points): 5 s (bands at 8 k-points) and 8 s (bands at 32 k-points) on 4 vCPUs (AMD EPYC).", "Together these used 3.3 vCPU-minutes."]}}